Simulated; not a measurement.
{"formula": "As2Se3", "space_group": "P2_1/c", "property": "a dopant's or impurity's charge states, levels and formation energy", "of": {"defect": "B on As's site", "site": ["As", "4e", 0.3747, 0.1973, 0.7645]}, "series": ["Guests on As's site in As2Se3 (P2_1/c)", "B on As's site in different crystals"], "results": {"r²SCAN+rVV10": {"method": {"name": "r²SCAN+rVV10 supercell at one k-point, searched from several starting structures in PBEsol, corrected for its size, and set against HSE06's band edges, with the energies of the states that are stable or nearly so from a larger supercell of 120 atoms at four k-points", "program": "VASP 6.6.1 for the supercells and the alignment of the band edges, and our DFT code for the host's permittivities, gap in HSE06 and competing phases, with our own scripts for the search, the relaxations and the size correction", "known_error": "As it's run here, against 16 measured levels of s and p elements on a site (12 in Si or Ge), this method was 0.09 eV off on average, or 7% of the gap (34% at worst), where guessing mid-gap is 31% off. That passed our mark. It gave no value for 2 more. The tests of the method as it's run here weren't blind: the calculation, and our rules for which values count, were refined after results on those cases had been seen, though nothing was fitted to them. Formation energies were checked only for 8 interstitial 3d metals in Si, and were 0.43 eV (16%) from measured ones on average, and mostly too low.", "formation_energies": "They are VASP's, all raised by 0.02 eV, which is our DFT code's difference from it on single points at a charge of 0, each with its own elements. That is because VASP's PAW files here are lighter."}, "values": {"host_band_gap_in_HSE06_eV": 2.0, "stable_charges": [0], "further_charges_may_be_stable": true, "transition_levels": [], "formation_energy_with_fermi_level_at_valence_band_top_eV": {"0": 0.8, "-1": 3.44, "-2": 4.82}, "formation_energy_with_fermi_level_in_mid_gap_eV": 0.8, "growth_for_these_energies": {"favours_the_defect": "most", "chemical_potentials_from_elements_at_0_K_eV": {"B": -0.44, "As": -0.29}, "in_equilibrium_with": ["solid BSe₂ from the Materials Project", "solid BSe from our own calculations"]}}, "bader_charges": {"method": "Bader's partition of r²SCAN+rVV10's density in our DFT code, on VASP's structures and spins, in units of e. They are usually much smaller than formal charges.", "by_the_cell's_charge": {"0": {"guest": 0.88, "atom_that_it_replaces": 0.55, "nearest_neighbours": [{"element": "Se", "count": 3, "mean_charge": -0.49, "in_the_perfect_crystal": -0.36}]}}}, "second_code": {"method": "Our DFT code repeated the stable states in r²SCAN+rVV10 as single points on VASP's structures and spins, with its own PAW files and its own energies of the elements. It then searched each for a lower electronic state, with the spin free and the atoms held. The structures, the band edges, any change in a larger supercell and any hydrogen-like estimate are taken from the first calculation, so those aren't checked.", "formation_energy_from_the_elements_in_mid_gap": {"VASP_eV": 0.63, "dft_eV": 0.65, "difference_as_percent": 3.0}, "search_by_charge": {"0": "It found no state more than 0.05 eV lower."}}}, "HSE06": {"method": {"name": "HSE06 supercell at one k-point, with the atoms relaxed from where r²SCAN+rVV10 left them after a search in PBEsol, and corrected for its size, with r²SCAN+rVV10's changes of energy in a larger supercell of 120 atoms at four k-points", "program": "Our DFT code, after the semilocal runs in VASP 6.6.1, with our own scripts for the search, the relaxations and the size correction", "known_error": "As it's run here, against 18 measured levels of s and p elements on a site (13 in Si or Ge), this method was 0.08 eV off on average, or 9% of the gap (36% at worst), and mostly too high, where guessing mid-gap is 32% off. That passed our mark. The tests of the method as it's run here weren't blind: the calculation, and our rules for which values count, were refined after results on those cases had been seen, though nothing was fitted to them."}, "values": {"host_band_gap_eV": 2.04, "stable_charges": [0, -2], "further_charges_may_be_stable": true, "transition_levels": [{"charges": "0/-2", "above_valence_band_eV": 2.03, "below_conduction_band_eV": 0.0}]}}, "DD-RSH-CAM": {"method": {"name": "DD-RSH-CAM supercell at one k-point, with the atoms relaxed from where r²SCAN+rVV10 left them after a search in PBEsol, and corrected for its size, with r²SCAN+rVV10's changes of energy in a larger supercell of 120 atoms at four k-points", "program": "Our DFT code, after the semilocal runs in VASP 6.6.1, with our own scripts for the search, the relaxations and the size correction", "known_error": "As it's run here, against 16 measured levels of s and p elements on a site (13 in Si or Ge), this method was 0.10 eV off on average, or 10% of the gap (42% at worst), and mostly too high, where guessing mid-gap is 31% off. That passed our mark. It gave no value for 2 more. The tests of the method as it's run here weren't blind: the calculation, and our rules for which values count, were refined after results on those cases had been seen, though nothing was fitted to them."}, "values": {"host_band_gap_eV": 2.16, "stable_charges": [0, -2], "further_charges_may_be_stable": true, "transition_levels": [{"charges": "0/-2", "above_valence_band_eV": 2.11, "below_conduction_band_eV": 0.05}]}}}, "agreement": "The functionals r²SCAN+rVV10, HSE06 and DD-RSH-CAM disagree on whether this defect can turn negative (an acceptor level): in r²SCAN+rVV10 it is stable at a charge of 0; in HSE06 and DD-RSH-CAM at 0 and −2. A level counts here however deep it is, and needn't dope the crystal. Further charges may be stable in each. The one level that can be compared is (0/−2): HSE06 and DD-RSH-CAM put it 100% and 98% of the way up their gaps, and differ by 2% of the gap. These results aren't independent: the hybrids start from r²SCAN+rVV10's structures and spins, or from each other's, and try no other charge, and r²SCAN+rVV10 takes HSE06's band edges.", "formation_energy_from_the_elements_in_mid_gap": {"about": "The guest comes from its element at 0 K, and any atom that it replaces returns to its own, so no compound limits their chemical potentials. The Fermi level is in the middle of HSE06's gap, and each method has its own lowest charge there. The elements have r²SCAN's structures and magnetic orders in each method, but for weak moments and moves worth under 0.05 eV, and any change that r²SCAN found in a larger supercell is added in each. Unless it's noted otherwise, the r²SCAN and rev-vdW-DF2 values are VASP's, shifted by our DFT code's difference from it on single points in r²SCAN. The HSE06 value comes from the same code and supercells as its levels, with no dispersion forces. The rev-vdW-DF2 value comes from single points in VASP on r²SCAN's structures and spins, at each charge within 0.5 eV of the lowest in r²SCAN. HSE06's and rev-vdW-DF2's formation energies haven't been checked against measurements.", "r²SCAN+rVV10": {"program": "VASP, shifted towards our DFT code", "charge": 0, "energy_eV": 0.65}, "HSE06": {"program": "our DFT code", "charge": 0, "energy_eV": 0.59, "by_charge_with_fermi_level_at_valence_band_top_eV": {"0": 0.59, "−2": 4.66}}, "rev-vdW-DF2": {"program": "VASP, shifted towards our DFT code", "charge": 0, "energy_eV": 0.74}, "agreement": {"on_the_sign": "they agree", "spread_eV": 0.15, "spread_as_percent_of_the_mean_size": 23}}, "explaining_quantities": {"about": "These are for the first supercell, and the charges that came out stable, except those whose energy is only an estimate. Each functional relaxes from the last one's structure, and stops once it's predicted to gain under 8 meV more (16 in r²SCAN, after its first step), so distances may be a few hundredths of an Å off its own minimum, or still the last one's. One k-point can split bonds that should be equal, by as much as 6% for a soft centre in a narrow gap, and so a splitting of that size doesn't show a real distortion. A guest's move off its site may be false too. Orbitals are Kohn–Sham ones at the supercell's one k-point, which misses the band edges, and count from that functional's own valence-band top with no correction for the cell's charge, so they aren't transition levels. The nearest atoms needn't all be bonded.", "host_band_edges_on_r²SCAN+rVV10's_structure_with_the_mean_potentials_aligned": {"r²SCAN+rVV10": {"valence_band_top_eV": 0.0, "conduction_band_bottom_eV": 1.48}, "HSE06": {"valence_band_top_eV": -0.25, "conduction_band_bottom_eV": 1.75}}, "host_static_permittivity_in_r²SCAN_principal_values": [7.4, 12.0, 14.9], "r²SCAN+rVV10": {"moments_and_shares": "within VASP's atomic spheres", "nearest_atoms_of_the_replaced_atom_Å": {"Se": [2.41, 2.42, 2.44]}, "by_charge": {"0": {"nearest_atoms_Å": {"Se": [1.96, 1.97, 1.97]}, "guest_off_its_site_Å": 0.98, "largest_move_of_a_host_atom_Å": 0.35, "the_cell's_moment_μB": 0, "highest_filled_orbital": {"eV": -0.16, "percent_on_the_guest": 0}, "lowest_empty_orbital": {"eV": 1.5, "percent_on_the_guest": 15}}}}, "HSE06": {"moments_and_shares": "Hirshfeld's and Voronoi's, in our DFT code", "nearest_atoms_of_the_replaced_atom_Å": {"Se": [2.4, 2.41, 2.43]}, "by_charge": {"0": {"nearest_atoms_Å": {"Se": [1.94, 1.96, 1.98]}, "guest_off_its_site_Å": 0.96, "largest_move_of_a_host_atom_Å": 0.34, "the_cell's_moment_μB": 0, "highest_filled_orbital": {"eV": -0.18, "percent_on_the_guest": 0}, "lowest_empty_orbital": {"eV": 2.04, "percent_on_the_guest": 21}}, "-2": {"nearest_atoms_Å": {"Se": [2.0, 2.06, 2.11, 2.17]}, "guest_off_its_site_Å": 0.79, "largest_move_of_a_host_atom_Å": 1.46, "the_cell's_moment_μB": 0, "highest_filled_orbital": {"eV": 0.35, "percent_on_the_guest": 1}, "lowest_empty_orbital": {"eV": 2.15, "percent_on_the_guest": 1}}}}, "DD-RSH-CAM": {"moments_and_shares": "Hirshfeld's and Voronoi's, in our DFT code", "nearest_atoms_of_the_replaced_atom_Å": {"Se": [2.4, 2.41, 2.43]}, "by_charge": {"0": {"nearest_atoms_Å": {"Se": [1.94, 1.96, 1.98]}, "guest_off_its_site_Å": 0.96, "largest_move_of_a_host_atom_Å": 0.34, "the_cell's_moment_μB": 0, "highest_filled_orbital": {"eV": -0.18, "percent_on_the_guest": 0}, "lowest_empty_orbital": {"eV": 2.17, "percent_on_the_guest": 21}}, "-2": {"nearest_atoms_Å": {"Se": [1.99, 2.06, 2.11, 2.18]}, "guest_off_its_site_Å": 0.79, "largest_move_of_a_host_atom_Å": 1.46, "the_cell's_moment_μB": 0, "highest_filled_orbital": {"eV": 0.34, "percent_on_the_guest": 1}, "lowest_empty_orbital": {"eV": 2.28, "percent_on_the_guest": 1}}}}}, "structure": {"host": {"relaxed_in": "r²SCAN+rVV10", "relaxed_by": "our DFT code", "cell": {"a": 4.322, "b": 9.996, "c": 12.807, "beta": 109.2}, "sites": [["As", "4e", 0.108, 0.1757, 0.4892], ["As", "4e", 0.3747, 0.1973, 0.7645], ["Se", "4e", 0.1281, 0.6193, 0.5974], ["Se", "4e", 0.3178, 0.0911, 0.3468], ["Se", "4e", 0.4401, 0.702, 0.3782]], "starting_structure": "a measured one from the Crystallography Open Database"}, "defect_in_r²SCAN+rVV10": {"supercell_vectors_Å": [[0.0, 9.996, 0.0], [0.104, 0.0, 12.094], [12.967, 0.0, 0.006]], "the_16_nearest_atoms_from_the_guest_by_charge_Å": {"0": [["Se", -1.22, 1.4, 0.61], ["Se", 0.76, -1.3, 1.27], ["Se", 0.77, 0.17, -1.81], ["As", 1.56, 0.57, 2.6], ["Se", 3.18, 1.4, 0.93], ["As", -0.81, -0.91, -3.42], ["As", -2.62, 0.53, 2.47], ["As", 3.74, -0.7, -0.13], ["Se", -3.24, -1.52, 1.42], ["Se", -3.52, 0.26, -1.92], ["Se", 1.13, -3.6, -1.51], ["Se", -0.97, 3.49, -2.21], ["As", 0.57, 4.28, -0.51], ["Se", -1.26, -0.65, 4.12], ["Se", -1.33, 1.16, -4.52], ["Se", -0.85, -4.71, 1.2]]}}}, "notes": {"on all the methods": ["Charges from 0 to −2 were calculated, in a supercell of 60 atoms whose images lie 10.0 Å apart. There, at one mean-value k-point, away from Γ, VASP relaxed 49 defect structures with PBEsol, and then, with r²SCAN+rVV10, the best at each charge that the defect held. A relaxation stops, often at its first step in the second functional, once it is predicted to gain under 4 meV more in the first or 8 meV in the second (16 after its first step), and that gain is counted. One that runs out of steps may have up to 50 meV left. The size correction (after Kumagai and Oba) uses a static permittivity of 7.4 to 14.9 by axis. Of the structures in PBEsol, 24 began from random distortions on the reported site, at charges of 0 and −2, and one of these came to no usable end. Where PBEsol left other forms near the best there, the lowest few were relaxed in r²SCAN+rVV10 too. Last, three in PBEsol began from the best structure of a nearby charge. That stage found no clearly lower state that is counted. Each of two sites of As had its own search through the charges. The numbers here are for the site As2, on which the defect costs least in r²SCAN+rVV10, to within 0.05 eV, at a charge of 0.", "The levels on the other site are only for information, and are from r²SCAN+rVV10's energies in the first supercell, counted from HSE06's valence-band top. On As1 it costs 0.12 eV more in mid-gap, and has no level in the gap.", "Only the nearest neighbours are listed, so longer bonds may be left out.", "An element's sites are numbered in the order in which the structure lists them.", "Every value leaves out spin–orbit coupling, which in r²SCAN+rVV10 hardly changes the host's gap.", "The host was relaxed with its symmetry kept. On a coarser k-mesh that both codes took, VASP's gap with the supercell's PAW files differs from our DFT code's in HSE06 by −0.006 eV (−0.3%), and in DD-RSH-CAM by +0.011 eV (+0.5%).", "DD-RSH-CAM's share of exact exchange comes from the electronic permittivity in r²SCAN, and wasn't made self-consistent. Fitted to the screening in the random-phase approximation on r²SCAN's bands, its inverse range is 1.20 Å⁻¹.", "The search can still miss a lower structure. In 91 settled defects of a random sample, twelve further random starting structures at each charge that they held lowered the least energy at some Fermi level by over 0.1 eV in 11, in r²SCAN's first supercell. The median of those falls was 0.4 eV (17% of the gap), and the largest 1.9 eV. Counting unstable charges too, 27 of 424 states fell by over 0.1 eV. This record's values include no such further random structures.", "To scale any error here, 0.1 eV is 5% of this crystal's gap in HSE06. The tests and other runs of ours that the methods' notes cite mostly used earlier builds of the programs."], "on r²SCAN+rVV10": ["Aligned by the mean electrostatic potential, HSE06's valence-band top lies 0.25 eV below r²SCAN+rVV10's, and its conduction-band bottom 0.26 eV above r²SCAN+rVV10's, whose gap is 1.48 eV with the supercell's settings. Unless it is said below, a deep level stays put while those edges move, so its depth changes by that edge's shift.", "With r²SCAN+rVV10, VASP also relaxed the states that are stable or nearly so in a larger supercell, of 120 atoms whose images lie 15.7 Å apart, and corrected them likewise. That changed their energies by +0.01 eV at 0 and +0.02 eV at −2. In that cell they and the perfect crystal were last relaxed with four k-points in place of one, which by itself changed their energies by up to 0.04 eV. The results include those changes, while the structures are the first cell's. Any other charge takes the change of the nearest one that was repeated. Counting from the valence-band top, the first cell alone gave no level in the gap.", "The defect is neutral at every Fermi level, with no level in the gap. No negative state was found to be stable in the gap (though the crossing (0/−2) lies only 0.01 eV inside the conduction band).", "At a charge of 0, it has 3 Se at 1.97 Å, where As had 3 Se at 2.41 to 2.44 Å, and lies 1.0 Å off the site.", "At a charge of −2 it or the atoms near it can rearrange, but the best such structure that was found misses being stable by 0.02 eV where it comes nearest: it has 4 Se at 2.01 to 2.18 Å, where As had 3 Se at 2.41 to 2.44 Å, and lies 0.8 Å off the site, and one Se atom has moved 1.4 Å towards the defect's site.", "No run was made at a positive charge, since the search stops where PBEsol shows no level of the defect's own for more holes, so such a state isn't ruled out. No sure result came of the search for a distortion that traps a hole at a charge of −2, so a lower state at a charge of −1 may have been missed.", "The chemical potentials rest on energies at 0 K in r²SCAN+rVV10, by our DFT code, of the elements, the host and any competing phases, each relaxed within its symmetry and searched for lower magnetic states in small cells. Those phases were picked from lists of known and predicted crystals by earlier calculations and learned potentials' estimates, so one may have been missed. Unmeasured cells that seem to be only the host with a little of the guest weren't counted.", "The potentials depend on a compound of which our lists have no measured structure. If it isn't really so stable, the defect would usually cost less."], "on HSE06": ["Our DFT code then relaxed the perfect cell and three of the defect's structures in HSE06, on the same lattice but without dispersion forces. The perfect cell's atoms moved by up to 0.04 Å, which gained 0.12 eV, and the defect's structures were given the same moves beforehand. The valence-band top and the gap of 2.04 eV are HSE06's by our DFT code for the crystal's own cell, whose atoms were relaxed likewise, but on a k-mesh and with its symmetry kept. That widened the gap by 0.04 eV.", "At each structure's end our DFT code searched for a lower electronic state, with the net spin free. The atoms were held in that search, so it can miss a state that is lower only once they have moved. For the states that count it found none more than 0.03 eV lower.", "With r²SCAN+rVV10, VASP also relaxed the states that are stable or nearly so in a larger supercell, of 120 atoms whose images lie 15.7 Å apart, and corrected them likewise. That changed their energies by +0.01 eV at 0 and +0.02 eV at −2. In that cell they and the perfect crystal were last relaxed with four k-points in place of one, which by itself changed their energies by up to 0.04 eV. HSE06 wasn't run in that cell, and its energies at those charges are given the same changes. Any other charge takes the change of the nearest one that was repeated.", "As the Fermi level rises through the gap, the defect's charge goes from 0 to −2. (0/−2) lies 2.03 eV above the valence-band top and 0.00 eV below the conduction-band bottom. It takes more than one electron at once (negative U), and there the charge −1 lies 0.57 eV higher. No positive state was found to be stable in the gap.", "Counting from the valence-band top, the study from r²SCAN+rVV10's energies, in HSE06's gap of 2.00 eV on r²SCAN's structure, has no level in the gap.", "At a charge of −2, it has 4 Se at 2.00 to 2.17 Å, where As had 3 Se at 2.40 to 2.43 Å, and lies 0.8 Å off the site, and one Se atom has moved 1.5 Å towards the defect's site. At a charge of 0, it has 3 Se at 1.94 to 1.98 Å, where As had 3 Se at 2.40 to 2.43 Å, and lies 1.0 Å off the site.", "The defect's own relaxation in HSE06 gained 0.02 eV at 0, 0.03 eV at −1 and 0.04 eV at −2.", "No run was made at a positive charge, since the search stops where PBEsol shows no level of the defect's own for more holes, so such a state isn't ruled out. That near the conduction-band bottom, and at so high a charge, (0/−2) may not lie in the gap at all, given the error of the correction for the cell's size. No sure result came of the search for a distortion that traps a hole at a charge of −2, so a lower state at a charge of −1 may have been missed."], "on DD-RSH-CAM": ["Our DFT code then relaxed the perfect cell and three of the defect's structures in DD-RSH-CAM, on the same lattice but without dispersion forces. The perfect cell's atoms moved by up to 0.04 Å, which gained 0.13 eV, and the defect's structures were given the same moves beforehand. The valence-band top and the gap of 2.16 eV are DD-RSH-CAM's by our DFT code for the crystal's own cell, whose atoms were relaxed likewise, but on a k-mesh and with its symmetry kept. That widened the gap by 0.04 eV. DD-RSH-CAM's share of exact exchange falls from 100% at short range to 11% at long range, which is the inverse of the crystal's electronic permittivity, and is half way between at 0.4 Å.", "At each structure's end our DFT code searched for a lower electronic state, with the net spin free. The atoms were held in that search, so it can miss a state that is lower only once they have moved. For the states that count it found none more than 0.03 eV lower.", "With r²SCAN+rVV10, VASP also relaxed the states that are stable or nearly so in a larger supercell, of 120 atoms whose images lie 15.7 Å apart, and corrected them likewise. That changed their energies by +0.01 eV at 0 and +0.02 eV at −2. In that cell they and the perfect crystal were last relaxed with four k-points in place of one, which by itself changed their energies by up to 0.04 eV. DD-RSH-CAM wasn't run in that cell, and its energies at those charges are given the same changes. Any other charge takes the change of the nearest one that was repeated.", "As the Fermi level rises through the gap, the defect's charge goes from 0 to −2. (0/−2) lies 2.11 eV above the valence-band top and 0.05 eV below the conduction-band bottom. It takes more than one electron at once (negative U), and there the charge −1 lies 0.59 eV higher. No positive state was found to be stable in the gap.", "Counting from the valence-band top, the study from r²SCAN+rVV10's energies, in HSE06's gap of 2.0 eV, has no level in the gap.", "At a charge of −2, it has 4 Se at 1.99 to 2.18 Å, where As had 3 Se at 2.39 to 2.43 Å, and lies 0.8 Å off the site, and one Se atom has moved 1.5 Å towards the defect's site. At a charge of 0, it has 3 Se at 1.94 to 1.98 Å, where As had 3 Se at 2.39 to 2.43 Å, and lies 1.0 Å off the site.", "The defect's own relaxation in DD-RSH-CAM gained 0.02 eV at 0, 0.03 eV at −1 and 0.04 eV at −2.", "No run was made at a positive charge, since the search stops where PBEsol shows no level of the defect's own for more holes, so such a state isn't ruled out. That near the conduction-band bottom, and at so high a charge, (0/−2) may not lie in the gap at all, given the error of the correction for the cell's size. No sure result came of the search for a distortion that traps a hole at a charge of −2, so a lower state at a charge of −1 may have been missed."]}, "run_times": ["HSE06 single point, with a search for lower states, in our DFT code (60 atoms): 299 s on 8 vCPUs (AMD EPYC).", "HSE06 relaxation, with a search for lower states, in our DFT code, 4 runs (60 atoms): 295 to 1,015 s each on 8 vCPUs (AMD EPYC, Intel Xeon).", "HSE06 band edges of the host in our DFT code (20 atoms): 18 s on 16 vCPUs (AMD EPYC).", "HSE06 relaxation of the host's own cell in our DFT code (20 atoms): 133 s on 8 vCPUs (Intel Xeon).", "HSE06 band edges of the host in our DFT code (20 atoms): 52 s on 8 vCPUs (AMD EPYC).", "DD-RSH-CAM single point, with a search for lower states, in our DFT code (60 atoms): 1,129 s on 8 vCPUs (Intel Xeon).", "DD-RSH-CAM relaxation, with a search for lower states, in our DFT code, 4 runs (60 atoms): 566 to 2,162 s each on 8 vCPUs (AMD EPYC, Intel Xeon).", "DD-RSH-CAM band edges of the host in our DFT code (20 atoms): 24 s on 16 vCPUs (AMD EPYC).", "DD-RSH-CAM relaxation of the host's own cell in our DFT code (20 atoms): 84 s on 8 vCPUs (AMD EPYC).", "DD-RSH-CAM band edges of the host in our DFT code (20 atoms): 127 s on 8 vCPUs (Intel Xeon).", "HSE06 single point of a reference in our DFT code, 2 runs (2 to 12 atoms): 18 to 28 s each on 8 vCPUs (AMD EPYC).", "r²SCAN+rVV10 single point, with a search for lower states, in our DFT code, 2 runs (60 atoms): 59 to 84 s each on 8 vCPUs (AMD EPYC).", "r²SCAN+rVV10 single point of a reference in our DFT code, 2 runs (2 to 12 atoms): 3 to 7 s each on 8 vCPUs (AMD EPYC, Intel Xeon)."]}